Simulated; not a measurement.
{"material": "amorphous SiO₂/largely crystalline HfO₂ with an oxide layer of 75% B and 25% Sn", "family": "dipole layers between amorphous silica and largely crystalline hafnia", "design": {"dopant": "Sn", "codopant": "B", "share": 75}, "added_cations_1e14_per_cm2": {"B": 5.44, "Sn": 1.81}, "method": "Learned potentials made this structure. NEP89 quenched the two films, and PET-MAD relaxed them, and then, with every mass set to 25 u, melted the middle of the stack at 5000 K, held it at 3200 K for 4.5 ps, cooled it to 1400 K in 9 ps and then to 100 K, and relaxed it. r²SCAN at 500 eV (PAW, Γ point, dipole correction) then relaxed it for up to 12 steps, towards 0.12 eV/Å. Atoms tagged 0 stayed where the potentials put them, and those tagged 2 moved as one body. The undoped stacks' and crystalline oxides' values were calculated beforehand in the DFT code, with the same PAW files. A threshold shift is the vacuum step of a blank, which is the same stack with a layer of HfO₂, less this stack's.", "check_against_measurements": "This method missed its check: for six elements, differences between mean shifts were 0.32 V off, where 0.25 was allowed and predicting no change gives 0.44. That supports a large change's direction, and not its size. The other quantities are unchecked. No measured shift was compared for B. No measured shift was compared for Sn.", "limits": "There is no silicon channel, gate metal or fixed charge, and the layer was put at the interface by hand. The potentials have no explicit long-range electrostatics. PET-MAD's energies favour large dipoles more than r²SCAN's do, so it probably exaggerates differences between layers. The slab's free faces can set its gap. The melt's height is fixed by an assumed volume for each oxide, which the added thickness mostly repeats.", "note": "This is one small glass. Its step scatters from glass to glass by 0.6 to 1.2 V, depending on the layer, so only the mean of many is a prediction. A state's shares are as the DFT code divides it among the atoms, and another division would give other shares.", "zero_of_the_shifts": "The blank only adds HfO₂ to HfO₂, which should shift nothing, yet its vacuum step lies 0.26 ± 0.05 V from that of the stack with no layer, for an unknown cause. So the zero of these shifts is unsure by about that much, and those from the blank were mostly more negative than the measured ones. This layer's mean shift is negative from the blank and positive from the stack with no layer, so the calculation doesn't show which way it moves a threshold.", "threshold_shift_of_all_cells_V": {"mean": -0.013, "standard_error": 0.08, "cells": 111, "mean_from_the_stack_with_no_layer": 0.24}, "left_out_of_the_mean_because": "the gap was under 0.2 eV", "r2SCAN": {"vacuum_step_hafnia_less_silica_eV": -1.807, "slab_gap_eV": 0.072, "highest_filled_state_shares": {"O": 0.69, "Si": 0.02, "Hf": 0.01, "B": 0.01, "Sn": 0.28}, "lowest_empty_state_shares": {"O": 0.91, "Si": 0.0, "Hf": 0.03, "B": 0.0, "Sn": 0.05}, "threshold_shift_V": 0.662, "largest_force_left_eV_per_angstrom": 0.184, "dopants": {"B": {"effective_coordination_number": 3.08, "oxygen_bond_angstrom": 1.387, "share_of_its_oxygens_on_Si": 0.44, "share_of_its_oxygens_on_Hf": 0.5}, "Sn": {"effective_coordination_number": 3.04, "oxygen_bond_angstrom": 1.994, "share_of_its_oxygens_on_Si": 0.5, "share_of_its_oxygens_on_Hf": 0.33}}, "Si_O_Si_bridges": 42, "oxygens_on_one_Si": 12, "O_O_bonds": 0}, "structure_from_the_learned_potentials": {"cell_angstrom": [10.5, 10.5, 29.0], "elements": "O O O O O O O O O Si O O Si Si O Si Si Si O O O O O O O Si O O O O O Si O O O O O O O O O O Si Si Si O Si O O O Si O O O Si Si O O Si Si Si O Si O Si Si O O Si O Si Si O Hf O O Hf Hf Hf O O Hf Hf O O O O Hf O O O O Hf Hf Hf Hf Hf O O O O Hf Hf O O O Hf O Hf O O O Hf Hf O O Hf O O Hf O Hf O O O Hf Hf O O O O O O Hf O O O O O O O O O O O B O Sn O B O B B O Sn O O O O B O B O O O", "tags": "011011101101010001010010001001110010000111001101111111010001000001001111211122121221111211221111112221122222122211212222221212211111221222121111111111111111111111111", "positions_angstrom": [[2.528, 2.356, 7.879], [1.336, 9.426, 9.844], [9.592, 10.294, 10.861], [9.384, 2.866, 5.606], [1.263, 3.747, 12.202], [2.503, 7.389, 11.112], [10.157, 9.9, 13.484], [5.701, 1.542, 8.264], [4.133, 2.238, 10.519], [2.575, 8.314, 9.794], [9.777, 0.232, 5.875], [9.65, 7.841, 10.158], [1.121, 2.605, 8.653], [9.377, 0.307, 12.368], [4.651, 5.591, 5.336], [5.046, 5.304, 8.49], [5.757, 1.38, 6.651], [10.193, 9.311, 9.763], [10.267, 6.33, 7.691], [3.924, 2.815, 13.177], [6.161, 8.542, 7.993], [0.676, 4.146, 8.496], [6.596, 1.526, 16.37], [8.3, 8.687, 6.324], [2.06, 7.514, 8.477], [2.782, 2.344, 6.26], [5.06, 0.575, 12.309], [6.246, 7.569, 5.55], [6.214, 5.723, 7.458], [6.966, 7.344, 10.044], [4.15, 8.846, 9.677], [8.44, 6.817, 10.495], [2.756, 3.814, 5.572], [6.211, 10.37, 6.177], [6.657, 1.858, 10.638], [10.495, 1.789, 7.811], [9.468, 9.701, 8.33], [2.093, 6.323, 6.167], [4.251, 1.66, 6.038], [6.401, 9.731, 10.465], [1.074, 2.15, 10.154], [9.062, 7.425, 14.471], [6.706, 8.83, 6.497], [8.045, 3.649, 6.192], [6.492, 0.468, 11.496], [3.499, 9.417, 15.311], [3.29, 5.213, 6.155], [10.459, 5.543, 13.043], [10.135, 1.745, 12.347], [4.666, 6.36, 9.634], [3.872, 1.66, 12.039], [5.615, 3.967, 9.254], [8.89, 8.337, 16.962], [8.29, 6.568, 12.082], [1.117, 7.121, 7.205], [3.787, 3.162, 14.754], [1.428, 1.684, 5.611], [7.371, 4.934, 5.364], [9.78, 4.975, 8.458], [1.069, 2.185, 11.763], [6.162, 5.963, 5.853], [6.855, 2.518, 6.216], [9.676, 9.382, 6.759], [8.59, 4.231, 7.632], [10.389, 1.69, 6.179], [5.812, 8.48, 9.576], [3.717, 4.89, 7.685], [0.492, 8.458, 6.514], [8.037, 7.787, 15.704], [8.995, 5.423, 9.811], [5.509, 2.411, 9.629], [9.013, 6.158, 13.464], [3.548, 9.097, 23.664], [3.575, 4.62, 18.117], [10.44, 0.177, 19.929], [4.652, 0.677, 17.524], [1.799, 2.696, 23.234], [1.8, 7.945, 23.231], [0.117, 4.173, 18.31], [7.051, 6.656, 23.6], [0.175, 3.027, 16.556], [3.548, 5.281, 22.133], [5.3, 7.944, 23.232], [3.558, 0.692, 20.037], [6.972, 2.746, 19.821], [4.274, 1.785, 15.565], [7.264, 7.996, 19.554], [0.053, 0.032, 22.133], [1.635, 0.098, 17.938], [0.042, 2.716, 19.741], [0.047, 3.847, 23.657], [5.298, 9.412, 21.844], [1.686, 1.427, 19.518], [5.383, 1.419, 19.43], [5.35, 7.448, 19.329], [10.261, 9.592, 17.786], [6.965, 4.284, 18.472], [5.428, 5.688, 18.426], [0.05, 6.658, 23.6], [3.551, 1.407, 23.606], [1.8, 4.161, 21.842], [8.543, 2.133, 16.33], [2.572, 0.371, 16.174], [8.802, 9.416, 21.84], [1.802, 1.434, 21.652], [8.803, 6.686, 21.646], [8.799, 2.694, 23.227], [0.05, 9.099, 23.658], [8.724, 1.567, 19.58], [7.047, 3.845, 23.653], [5.296, 1.433, 21.646], [7.051, 1.406, 23.597], [8.838, 6.832, 19.497], [1.804, 6.843, 19.562], [5.299, 6.684, 21.648], [5.256, 8.369, 17.632], [5.298, 2.695, 23.227], [8.799, 4.164, 21.839], [8.805, 1.436, 21.644], [0.049, 5.28, 22.132], [1.802, 6.683, 21.648], [7.05, 0.029, 22.131], [8.953, 0.604, 17.753], [3.55, 3.848, 23.659], [4.828, 4.38, 14.935], [7.048, 5.281, 22.132], [3.55, 0.03, 22.137], [0.089, 5.526, 20.08], [5.081, 3.193, 18.306], [0.485, 9.81, 15.805], [3.315, 5.341, 19.98], [3.383, 7.987, 19.589], [1.802, 9.409, 21.84], [8.801, 7.948, 23.228], [7.003, 0.289, 19.962], [3.549, 6.656, 23.604], [0.05, 1.406, 23.603], [5.297, 4.162, 21.837], [0.112, 8.011, 19.059], [7.05, 9.097, 23.657], [2.421, 3.695, 15.463], [8.976, 5.471, 18.057], [7.358, 5.4, 20.079], [0.281, 3.619, 14.363], [6.83, 8.753, 15.221], [4.446, 5.662, 15.3], [8.145, 5.011, 14.241], [3.795, 5.928, 11.529], [2.318, 1.193, 12.126], [7.617, 5.113, 15.506], [7.3, 6.339, 16.058], [10.187, 10.358, 14.794], [0.508, 4.301, 13.241], [1.546, 1.603, 15.076], [4.982, 8.219, 15.741], [7.751, 0.387, 12.518], [4.771, 6.704, 14.459], [2.275, 3.006, 18.453], [3.844, 5.911, 16.474], [5.28, 1.354, 16.512], [1.639, 5.573, 17.973], [1.098, 2.969, 15.366], [7.438, 4.001, 16.253], [9.297, 0.855, 15.059], [8.69, 3.04, 18.151]]}, "structure_after_r2SCAN": {"cell_angstrom": [10.5, 10.5, 29.0], "elements": "O O O O O O O O O Si O O Si Si O Si Si Si O O O O O O O Si O O O O O Si O O O O O O O O O O Si Si Si O Si O O O Si O O O Si Si O O Si Si Si O Si O Si Si O O Si O Si Si O Hf O O Hf Hf Hf O O Hf Hf O O O O Hf O O O O Hf Hf Hf Hf Hf O O O O Hf Hf O O O Hf O Hf O O O Hf Hf O O Hf O O Hf O Hf O O O Hf Hf O O O O O O Hf O O O O O O O O O O O B O Sn O B O B B O Sn O O O O B O B O O O", "tags": "011011101101010001010010001001110010000111001101111111010001000001001111211122121221111211221111112221122222122211212222221212211111221222121111111111111111111111111", "positions_angstrom": [[2.528, 2.356, 7.879], [1.372, 9.463, 9.811], [9.66, 10.424, 10.789], [9.384, 2.866, 5.606], [1.362, 3.775, 12.112], [2.489, 7.449, 11.122], [10.264, 9.826, 13.337], [5.701, 1.542, 8.264], [4.212, 2.313, 10.511], [2.593, 8.336, 9.768], [9.777, 0.232, 5.875], [9.669, 7.91, 10.194], [1.121, 2.605, 8.653], [9.467, 0.347, 12.319], [4.651, 5.591, 5.336], [5.046, 5.304, 8.49], [5.757, 1.38, 6.651], [10.225, 9.359, 9.743], [10.267, 6.33, 7.691], [3.948, 2.927, 13.152], [6.161, 8.542, 7.993], [0.676, 4.146, 8.496], [6.718, 1.4, 16.466], [8.3, 8.687, 6.324], [2.06, 7.514, 8.477], [2.782, 2.344, 6.26], [5.168, 0.698, 12.325], [6.246, 7.569, 5.55], [6.214, 5.723, 7.458], [6.968, 7.396, 10.098], [4.194, 8.81, 9.68], [8.47, 6.864, 10.498], [2.756, 3.814, 5.572], [6.211, 10.37, 6.177], [6.751, 1.927, 10.608], [10.495, 1.789, 7.811], [9.468, 9.701, 8.33], [2.093, 6.323, 6.167], [4.251, 1.66, 6.038], [6.432, 9.823, 10.452], [1.093, 2.116, 10.145], [9.206, 7.393, 14.504], [6.706, 8.83, 6.497], [8.045, 3.649, 6.192], [6.58, 0.557, 11.478], [3.643, 9.302, 15.195], [3.29, 5.213, 6.155], [10.661, 5.62, 12.987], [10.256, 1.772, 12.419], [4.61, 6.273, 9.693], [3.957, 1.742, 12.017], [5.693, 3.99, 9.215], [8.973, 8.118, 17.074], [8.395, 6.615, 12.098], [1.117, 7.121, 7.205], [4.02, 3.107, 14.75], [1.428, 1.684, 5.611], [7.371, 4.934, 5.364], [9.78, 4.975, 8.458], [1.16, 2.196, 11.74], [6.162, 5.963, 5.853], [6.855, 2.518, 6.216], [9.676, 9.382, 6.759], [8.59, 4.231, 7.632], [10.389, 1.69, 6.179], [5.87, 8.563, 9.581], [3.717, 4.89, 7.685], [0.492, 8.458, 6.514], [8.159, 7.666, 15.731], [9.002, 5.47, 9.808], [5.582, 2.448, 9.6], [9.201, 6.176, 13.416], [3.583, 8.998, 23.469], [3.578, 4.498, 17.767], [10.499, 0.057, 19.711], [4.621, 0.574, 17.313], [1.834, 2.597, 23.039], [1.835, 7.846, 23.036], [0.18, 4.049, 18.195], [7.086, 6.557, 23.405], [0.286, 2.91, 16.433], [3.583, 5.182, 21.938], [5.334, 7.845, 23.037], [3.606, 0.592, 19.844], [7.024, 2.645, 19.645], [4.584, 1.668, 15.311], [7.14, 7.694, 19.423], [0.088, -0.068, 21.938], [1.754, 0.047, 17.766], [0.067, 2.596, 19.608], [0.082, 3.748, 23.462], [5.333, 9.312, 21.649], [1.747, 1.342, 19.37], [5.407, 1.299, 19.241], [5.208, 7.054, 19.273], [10.41, 9.532, 17.685], [6.993, 4.11, 18.215], [5.479, 5.528, 17.992], [0.085, 6.558, 23.405], [3.586, 1.308, 23.411], [1.835, 4.061, 21.647], [8.664, 2.009, 16.184], [2.708, 0.279, 16.014], [8.837, 9.316, 21.645], [1.837, 1.335, 21.457], [8.838, 6.587, 21.451], [8.834, 2.595, 23.032], [0.085, 9.0, 23.463], [8.784, 1.454, 19.4], [7.082, 3.746, 23.458], [5.331, 1.333, 21.451], [7.086, 1.306, 23.402], [8.935, 6.753, 19.217], [1.843, 6.742, 19.387], [5.334, 6.584, 21.454], [5.28, 8.262, 17.653], [5.333, 2.596, 23.032], [8.834, 4.065, 21.644], [8.84, 1.336, 21.449], [0.084, 5.181, 21.937], [1.837, 6.584, 21.454], [7.085, -0.07, 21.936], [9.093, 0.498, 17.573], [3.584, 3.749, 23.465], [5.038, 4.353, 14.942], [7.084, 5.182, 21.937], [3.584, -0.069, 21.942], [0.111, 5.445, 19.87], [5.087, 3.063, 18.128], [0.599, 9.728, 15.664], [3.55, 5.395, 19.713], [3.39, 7.961, 19.355], [1.837, 9.31, 21.645], [8.836, 7.848, 23.033], [7.053, 0.169, 19.726], [3.584, 6.557, 23.409], [0.085, 1.307, 23.409], [5.332, 4.063, 21.642], [0.205, 7.932, 18.969], [7.085, 8.998, 23.462], [2.789, 3.533, 15.774], [9.035, 5.347, 17.872], [7.299, 5.335, 19.814], [0.822, 3.884, 14.427], [6.967, 8.695, 15.351], [4.625, 5.656, 15.146], [8.408, 4.942, 14.158], [3.737, 5.966, 11.519], [2.424, 1.222, 12.103], [7.782, 5.009, 15.367], [7.41, 6.207, 15.946], [10.304, 10.256, 14.644], [0.776, 4.404, 13.204], [1.751, 1.628, 14.949], [5.095, 8.119, 15.716], [7.842, 0.436, 12.498], [5.052, 6.666, 14.323], [2.296, 2.998, 18.438], [3.873, 6.006, 16.226], [5.395, 1.235, 16.386], [1.698, 5.473, 17.8], [1.311, 2.938, 15.363], [7.547, 3.861, 16.058], [9.424, 0.771, 14.908], [8.766, 2.935, 17.995]]}, "run_times": ["melt and quench of 2 cells with the learned potential PET-MAD, 64 runs (165 atoms): 3,891 to 7,274 s each on 4 vCPUs (AMD EPYC).", "r²SCAN relaxation, 127 runs (165 atoms): 132 to 909 s each on 16 vCPUs (AMD EPYC, Intel Xeon).", "HSE06 single point, 4 runs (165 atoms): 714 to 772 s each on 16 vCPUs (Intel Xeon)."]}